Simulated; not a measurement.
{"formula": "Ta3WRu2", "space_group": "Imma", "property": "Mössbauer parameters", "of": {"nucleus": "99Ru"}, "method": {"name": "r²SCAN", "program": "dft", "known_error": "In our tests its isomer shifts missed 11 measured ones by 0.06 mm/s on average, of a range of 1.9."}, "notes": ["The parameters are for atoms at rest. Velocities are for the γ ray of 89.4 keV. The coupling is eQVzz, for the excited level's tabulated quadrupole moment Q of +231 mb (Stone, IAEA, INDC(NDS)-0833, 2021). A site's number counts its element's sites in the structure's order.", "The isomer shift is against Ru metal, from the density at the nucleus by a straight line that is fitted to the measured shifts of 11 sites. Four of those are complex ions, which we calculated in salts of our own choice. We haven't compared this nucleus's calculated couplings with measured ones.", "Spin–orbit coupling is left out, which can move the gradients at and beside Ta and W. In our tests it moved some heavy elements' by next to nothing, and Bi's in Bi₂Se₃ by over half."], "values": {"sites": {"Ru1": {"isomer_shift_mm_per_s": -0.03, "quadrupole_coupling_mm_per_s": 0.33, "Vzz_1e21_V_per_m2": 4.21, "asymmetry": 0.0, "Vzz_axis": "along b"}, "Ru2": {"isomer_shift_mm_per_s": -0.03, "quadrupole_coupling_mm_per_s": -0.41, "Vzz_1e21_V_per_m2": -5.26, "asymmetry": 0.05, "Vzz_axis": "along b"}}, "mean_isomer_shift_mm_per_s": -0.03}, "structure": {"cell": {"a": 4.478, "b": 6.386, "c": 13.46}, "sites": [["Ta", "4a", 0, 0, 0], ["Ta", "8h", 0, 0.0026, 0.3325], ["W", "4e", 0, 0.25, 0.1645], ["Ru", "4e", 0, 0.25, 0.5036], ["Ru", "4e", 0, 0.25, 0.8334]], "relaxed_in": "r²SCAN", "starting_structure": "a guess, made by putting other elements into another crystal's structure, and relaxing or resizing it with learned potentials"}, "ground_state": {"method": "r²SCAN", "program": "dft", "energy_above_hull_meV_per_atom": 9, "magnetic_order": "none"}, "notes_on_the_results": {"notes": ["By Löwdin's projections, Ru1's d orbitals hold 7.31 electrons, and dxy + dx²−y² − (dxz + dyz)/2 − dz² is −0.01, with z along the axis of Vzz; Ru2's d orbitals hold 7.31 electrons, and dxy + dx²−y² − (dxz + dyz)/2 − dz² is −0.01, with z along the axis of Vzz. These counts move charge from anions to cations, so they compare only between sites with like neighbours, and to about 0.03 electron. A positive imbalance makes Vzz more positive, but uneven p orbitals, which aren't counted, often outweigh it."]}, "run_times": {"this_property": ["r²SCAN single point with electric field gradients, 2 runs (12 atoms): 7 s (480 k-points) and 17 s (960 k-points) on 16 vCPUs (AMD EPYC).", "r²SCAN single point (12 atoms, 480 k-points): 16 s on 16 vCPUs (AMD EPYC).", "Together these used 11 vCPU-minutes."]}}